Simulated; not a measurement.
{"formula": "VFe4Au", "space_group": "F-43m", "property": "magnetocrystalline anisotropy and orbital moments", "method": {"name": "r²SCAN with spin–orbit coupling, by second variation with a local stand-in for r²SCAN's exchange–correlation kernel in the spins' response", "program": "dft", "known_error": "We haven't tested its orbital moments against measurements."}, "notes": ["Orbital moments are means over a site's atoms, within atomic spheres, in second variation, and positive where parallel to the atom's spin.", "The finest k-mesh has 512 points, with 56 empty bands and a smearing of 0.1 eV.", "The remaining notes are on the crystal's structure and ground state.", "r²SCAN puts the magnetic metals Cr, Fe and Co too low in energy beside many of their compounds, so one that has been made can seem unstable, most of all where that element is among its competing phases.", "r²SCAN can give a metal moments that are too large, or that the real one lacks, and can choose the wrong order."], "structure": {"cell": {"a": 6.817}, "sites": [["V", "4a", 0, 0, 0], ["Fe", "16e", 0.6259, 0.6259, 0.6259], ["Au", "4c", 0.25, 0.25, 0.25]], "relaxed_in": "r²SCAN", "starting_structure": "a calculated one from the Alexandria database"}, "values": {"anisotropy_constant_MJ_per_m3": null, "spin_magnetisation_T": 1.14, "orbital_moments_μB": {"spins along a": {"V": -0.017, "Fe": 0.032, "Au": 0.04}}}, "ground_state": {"method": "r²SCAN", "program": "dft", "energy_above_hull_meV_per_atom": 79, "magnetic_order": "ferrimagnetic"}, "notes_on_the_results": {"notes": ["In the calculated order, spins are parallel out to 2.43 Å, and opposed in all of the Fe–V pairs at 2.82 Å. The real crystal's pattern can be another.", "Spin–orbit coupling is added to the collinear state by second variation. In r²SCAN the spin moments within atomic spheres are V −2.40, Fe 2.68, Au 0.07 μB.", "The crystal and its order are cubic, so to second order in the coupling no direction is favoured. The fourth-order constant that is left isn't calculated. In a metal it is usually some hundredths of a MJ/m³, but can be much more where an atom has a large orbital moment."]}, "run_times": {"this_property": ["r²SCAN single point with force-theorem magnetic anisotropy (6 atoms, 8×8×8 k-mesh, spin-polarised): 41 s on 4 vCPUs (Intel Xeon)."]}}